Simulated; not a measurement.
{"formula": "Rb2NaGaI4", "space_group": "P2/m", "property": "relaxed structure and formation energy", "method": {"name": "r²SCAN+rVV10", "program": "our DFT code"}, "notes": ["A learned potential took the relaxation's first steps, and DFT finished it. No distortion of lower symmetry was looked for, except any that an order of spins or orbitals brings, so the crystal may be unstable against one.", "The values with spin–orbit coupling rest on a further run, with no atom moved. All the others leave it out. In our tests on six compounds, our DFT code and VASP differed by 0.01 eV per atom on average in the coupling's effect on the formation energy.", "The hull is built from a list of measured and predicted phases of these elements, in the same method. Most of those were relaxed by a learned potential and then loosely by DFT, which in a few left the potential's cell as it was.", "A label such as Rb1 counts that element's sites, in the structure's order.", "The formation energy is relative to bcc Rb, bcc Na, α-Ga and solid I₂.", "Our list of phases has no other structure of this formula, so none was compared.", "The gap of a halide in r²SCAN+rVV10 is typically 25 to 35% too narrow, by our tests."], "structure": {"cell": {"a": 8.399, "b": 4.827, "c": 8.531, "beta": 108.97}, "sites": [["Rb", "1a", 0, 0, 0], ["Rb", "1e", 0.5, 0.5, 0], ["Na", "1f", 0, 0.5, 0.5], ["Ga", "1g", 0.5, 0, 0.5], ["I", "2m", 0.2351, 0, 0.7166], ["I", "2n", 0.2563, 0.5, 0.2815]], "relaxed_in": "r²SCAN+rVV10", "before_relaxation": {"source": "a calculated one from the Alexandria database", "space_group": "P2/m", "cell": {"a": 8.592, "b": 4.949, "c": 8.676, "beta": 109.17}, "sites": [["Rb", "1a", 0, 0, 0], ["Rb", "1e", 0.5, 0.5, 0], ["Na", "1f", 0, 0.5, 0.5], ["Ga", "1g", 0.5, 0, 0.5], ["I", "2m", 0.2357, 0, 0.7167], ["I", "2n", 0.2573, 0.5, 0.2818]]}}, "values": {"formation_energy_eV_per_atom": -1.267, "energy_above_hull_meV_per_atom": 74, "cohesive_energy_eV_per_atom": 2.72, "band_gap_eV": 3.3, "gap_is_direct": false, "least_direct_gap_eV": 3.4, "density_g_per_cm3": 3.92, "volume_Å3_per_atom": 40.88, "magnetic_order": "none", "formation_energy_with_spin_orbit_eV_per_atom": -1.253, "band_gap_with_spin_orbit_eV": 3.22, "least_direct_gap_with_spin_orbit_eV": 3.31, "dimensions_of_bonding": 3, "is_polar": false, "nearest_neighbours_Å": {"Na–I": 3.27, "Ga–I": 3.32, "Rb–I": 3.58}, "neighbours": {"Rb1": "6 I (2 at 3.58 and 4 at 3.59 Å) [RbI₆ octahedron, angles 84 to 96°]", "Rb2": "6 I (4 at 3.62 and 2 at 3.63 Å) [RbI₆ octahedron, angles 84 to 96°]", "Na": "6 I (2 at 3.27 and 4 at 3.28 Å) [NaI₆ octahedron, angles 85 to 95°]", "Ga": "6 I at 3.32 Å [GaI₆ octahedron, angles 85 to 95°]", "I1": "2 Na at 3.28 Å, 1 Ga at 3.32 Å and 3 Rb (1 at 3.58 and 2 at 3.62 Å)", "I2": "1 Na at 3.27 Å, 2 Ga at 3.32 Å and 3 Rb (2 at 3.59 and 1 at 3.63 Å)"}, "lowest_mixture_of_other_formulas": [{"formula": "RbI", "space_group": "Fm-3m", "share_of_atoms": 0.375, "formation_energy_eV_per_atom": -1.71, "structure_is_from": "the Materials Project"}, {"formula": "RbGaI3", "space_group": "P2_1/c", "share_of_atoms": 0.312, "formation_energy_eV_per_atom": -1.062, "structure_is_from": "Alexandria"}, {"formula": "NaI", "space_group": "Fm-3m", "share_of_atoms": 0.25, "formation_energy_eV_per_atom": -1.472, "structure_is_from": "the Materials Project"}, {"formula": "Ga", "share_of_atoms": 0.062}], "energy_above_that_mixture_meV_per_atom": 74}, "notes_on_the_results": {"notes": ["Through its 6 I, Na shares edges with 2 Na and 4 Ga. Through its 6 I, Ga shares edges with 4 Na and 2 Ga. That count leaves out Rb.", "No moments survive from a start with parallel spins.", "The band gap is indirect, from the zone-boundary point k = (0, 0.5, 0.5) to the zone-boundary point k = (0, 0, 0.5). The least direct gap lies at the zone-boundary point k = (0.5, 0, 0). Here k is in the reciprocal axes of the conventional cell."], "on_the_method": {"known_error": "On compounds with a large volume per atom in our tests, it missed measured formation enthalpies by 0.06 eV per atom and volumes by 1.7% on average. Its competing phases and elements may have used any of our builds. Put on one zero, their energies agreed within 0.13 meV per atom in nine of ten, but about one magnetic run in fifty ended in another state."}}, "run_times": {"relaxation_and_ground_state": ["The learned potential PET-MAD, first guess at the structure, which DFT may not use (8 atoms): 14 s on 4 vCPUs (AMD EPYC).", "Our DFT code, r²SCAN+rVV10 single point, 2 runs (8 atoms): 9 s (16 k-points) and 17 s (32 k-points, spin-polarised) on 4 vCPUs (Intel Xeon).", "Our DFT code, r²SCAN+rVV10 relaxation, 2 runs (8 atoms): 10 s (32 k-points, 5 steps) and 14 s (120 k-points, 2 steps) on 16 vCPUs (Intel Xeon).", "Our DFT code, r²SCAN+rVV10 single point with band energies, 2 runs (8 atoms, 32 k-points): 12 s (bands at 90 k-points) and 13 s (bands at 64 k-points) on 16 vCPUs (Intel Xeon).", "Our DFT code, r²SCAN+rVV10+SOC single point with band energies (8 atoms, 16 k-points, bands at 13 k-points): 16 s on 16 vCPUs (Intel Xeon).", "Together these used 20 vCPU-minutes."]}}